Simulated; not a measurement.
{"formula": "VO2", "space_group": "C2/m", "property": "Bader charges", "method": {"name": "r²SCAN+U (U = 1 eV on V), with Bader's analysis of the density", "program": "our DFT code", "known_error": "In our tests on over 100 crystals, our DFT code's and VASP's mean charges of an element differed by 0.01 e in the median, and by about 0.3 e at most, in perchlorates, where our DFT code's match a calculation with all the electrons."}, "notes": ["Sites are numbered by element in the order of the structure's list, and are given only where an element's atoms differ by 0.05 e or more.", "A Bader charge is not an oxidation state: in a salt it's usually smaller, and in an alloy it also counts how the atoms share the space.", "Our own script averages the atoms' charges, and gives any maximum of the density on a bond between two like atoms of a non-metal or metalloid to those atoms.", "The remaining notes are on the crystal's structure and ground state.", "A crystal with this formula and space group has been made, but this one began from another, predicted structure, and needn't have the same arrangement of atoms.", "r²SCAN+U can choose the wrong magnetic order, or give one to a crystal that really has none.", "A U can give moments to a compound with one d electron that really has none, as it does the metal SrVO₃, and VO₂, whose ions really pair."], "caution": "The crystal's structure or ground state is in some doubt; see the notes after the results.", "values": {"mean_charges_e": {"V": 2.22, "O": -1.11}, "charges_of_unlike_sites_e": {"V1": 2.24, "V2": 2.29, "V3": 2.19}, "mean_basin_volumes_Å3": {"V": 7.0, "O": 13.5}}, "structure": {"cell": {"a": 8.987, "b": 8.183, "c": 5.556, "beta": 93.97}, "sites": [["V", "2a", 0, 0, 0], ["V", "2d", 0, 0.5, 0.5], ["V", "8j", 0.2363, 0.1865, 0.2478], ["O", "4i", 0.1134, 0, 0.3063], ["O", "4i", 0.3839, 0, 0.2159], ["O", "8j", 0.1412, 0.1681, 0.9363], ["O", "8j", 0.1409, 0.3299, 0.4118]], "relaxed_in": "r²SCAN+U (U = 1 eV on V)", "starting_structure": "a calculated one from the Alexandria database"}, "ground_state": {"method": "r²SCAN+U", "program": "our DFT code", "energy_above_hull_meV_per_atom": 74, "magnetic_order": "ferromagnetic"}, "notes_on_the_results": {"notes": ["The remaining notes are on the crystal's structure and ground state.", "The crystal lies 74 meV per atom above another structure of this formula, one from our own calculations in space group P2_1/c.", "Another structure of this formula, a measured one (COD 3000344) in space group P2_1/c, lies 66 meV per atom below the crystal."]}, "run_times": {"this_property": ["Our DFT code, r²SCAN+U single point with Bader charges (18 atoms, 180 k-points, spin-polarised): 30 s on 16 vCPUs (AMD EPYC)."]}}